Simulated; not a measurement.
{"formula": "NiRuGa2", "space_group": "Fm-3m", "property": "plasma frequency and Fermi velocity", "method": {"name": "r²SCAN", "program": "The DFT code and BoltzTraP2 26.3.1", "known_error": "In our tests on 28 metals, its plasma frequencies missed the measured ones by 13% in the median and were mostly too high, most of all in the magnets Fe and FeSn, at 1.7 and 2.6 times the measured."}, "notes": ["BoltzTraP2 interpolated the bands from 145 irreducible k-points. The sums over the Fermi surface are at 300 K, without spin–orbit coupling. The plasma frequency is Drude's, unscreened. All electrons are taken to have one mean free path λ, which isn't calculated. Correlations that make electrons heavier are left out."], "structure": {"cell": {"a": 5.89}, "sites": [["Ni", "4a", 0, 0, 0], ["Ru", "4b", 0.5, 0.5, 0.5], ["Ga", "8c", 0.25, 0.25, 0.25]], "relaxed_in": "r²SCAN", "starting_structure": "a calculated one from the Alexandria database"}, "values": {"plasma_frequency_eV": 5.15, "rms_fermi_velocity_1e5_m_per_s": 5.42, "resistivity_times_mean_free_path_1e-16_ohm_m2": 12.2}, "ground_state": {"method": "r²SCAN", "program": "dft", "energy_above_hull_meV_per_atom": 59, "magnetic_order": "none"}, "notes_on_the_results": {"notes": ["On their own k-mesh, these sums have 0.44 states per eV and atom at the Fermi level.", "The remaining notes are on the crystal's structure and ground state.", "Another structure of this formula, one from OQMD in space group P4/mmm, lies 50 meV per atom below the crystal."]}, "run_times": {"this_property": ["r²SCAN single point with band energies, 3 runs (4 atoms, 1,024 k-points): from 8 s (bands at 56 k-points) to 18 s (bands at 320 k-points) on 4 vCPUs (Intel Xeon), summing to 34 s.", "BoltzTraP2, band interpolation and Boltzmann transport, 2 runs (4 atoms, 5 bands): 7 s (145 irreducible k-points) and 9 s (56 irreducible k-points) on 4 vCPUs (AMD EPYC).", "Together these used 3.3 vCPU-minutes."]}}